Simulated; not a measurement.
{"series": "on α-cristobalite SiO₂(101) with 4.9 single silanols per nm²: first M(C₅H₅)₂ binds at O–H and loses Cp as CpH; and in this step N₂H₄ replaces the grafted group's Cp with NHNH₂, releasing CpH", "what_changes": "the central atom M", "about": "These values are gathered from the members' own records, and the series may have further members that aren't given here. A pair of members is compared in the methods that have both. The methods disagree on it if two put it in opposite orders, each by more than any stated margin, and it's otherwise too close to tell if one is within that margin. Signs are counted likewise. A percentage is null where the mean size is within the margin. Agreement between methods doesn't show that they're right.", "quantities": [{"quantity": "the barrier from the lowest earlier minimum on the surface to the saddle, in eV", "methods_and_checks": [{"for": ["Co", "Fe", "Mn", "Ni"], "about": "Plane-wave PAW DFT on slabs in the DFT code, with no zero-point terms. A learned potential proposed the structures, r²SCAN+rVV10 converged them, and any other method is a single point on those. This sort of step missed our check against measurements. Against 4 measured apparent activation energies, of silanes with silica's OH and of water with Al–CH₃, with zero-point terms added, r²SCAN+rVV10 was off by 0.27 eV on average (31% of their mean size), and too low in 2. On the same structures the error was 0.26 eV (30%) in HSE06-D3(BJ), 0.28 eV (33%) in rev-vdW-DF2, 0.48 eV (56%) in RPBE. Of 5 differences over 0.3 eV between those cases, r²SCAN+rVV10 had the right sign in 3, and was off by 0.45 eV (55%) on average. One reference was measured in supercritical CO₂, and one is our slope through two measured rates. No barrier of a metal precursor, or on a nitride, was checked. As a rough test of energies, one molecule's ligand exchanges in r²SCAN+rVV10 released this share of a whole cycle's measured heat, which includes the film's condensation: 72% for Al₂O₃. RPBE has no dispersion term, so can put a state that dispersion binds, as it does a large adsorbed molecule, far too high. The methods' agreement is therefore also counted without it."}, {"for": ["Ru"], "about": "Plane-wave PAW DFT on slabs in the DFT code, with no zero-point terms. A learned potential proposed the structures, r²SCAN+rVV10 converged them, and any other method is a single point on those. This sort of step missed our check against measurements. Against 4 measured apparent activation energies, of silanes with silica's OH and of water with Al–CH₃, with zero-point terms added, r²SCAN+rVV10 was off by 0.27 eV on average (31% of their mean size), and too low in 2. On the same structures the error was 0.26 eV (30%) in HSE06-D3(BJ), 0.28 eV (33%) in rev-vdW-DF2, 0.48 eV (56%) in RPBE. Of 5 differences over 0.3 eV between those cases, r²SCAN+rVV10 had the right sign in 3, and was off by 0.45 eV (55%) on average. One reference was measured in supercritical CO₂, and one is our slope through two measured rates. No barrier of a metal precursor, or on a nitride, was checked. As a rough test of energies, one molecule's ligand exchanges in r²SCAN+rVV10 released this share of a whole cycle's measured heat, which includes the film's condensation: 72% for Al₂O₃. RPBE has no dispersion term, so can put a state that dispersion binds, as it does a large adsorbed molecule, far too high. The methods' agreement is therefore also counted without it. A value “on a cluster” is a hybrid's on the slab, corrected to the named method on a cluster that is cut from it, and so isn't independent of that hybrid's."}], "members": [{"member": "Co", "note": "Its own record lists a doubt. ", "r²SCAN+rVV10": 1.54, "HSE06-D3(BJ)": 2.06, "rev-vdW-DF2": 1.34, "RPBE": 1.43, "ωB97M-V": 2.31}, {"member": "Fe", "note": "Its own record lists a doubt.", "r²SCAN+rVV10": 1.44, "HSE06-D3(BJ)": 1.51, "rev-vdW-DF2": 1.32, "RPBE": 1.44, "ωB97M-V": 1.72}, {"member": "Mn", "note": "Its own record lists a doubt.", "r²SCAN+rVV10": 1.04, "HSE06-D3(BJ)": 1.1, "rev-vdW-DF2": 0.91, "RPBE": 0.83, "ωB97M-V": 1.36}, {"member": "Ni", "note": "Its own record lists a doubt.", "r²SCAN+rVV10": 1.6, "HSE06-D3(BJ)": 1.69, "rev-vdW-DF2": 1.74, "RPBE": 1.75, "ωB97M-V": 1.9}, {"member": "Ru", "note": "Its own record lists a doubt. Its largest rise ends at a product far above its lowest.", "r²SCAN+rVV10": 1.29, "CCSD(T) on a cluster": 1.54, "HSE06-D3(BJ)": 1.52, "rev-vdW-DF2": 1.16, "RPBE": 1.16, "ωB97M-V": 1.78}], "agreement": {"margin": 0.03, "all methods but RPBE and CCSD(T) on a cluster": {"on_each_member's_sign": {"agree": 5, "disagree": 0}, "on_each_pair's_order": {"agree": 7, "disagree": 2, "too_close_to_tell": 1}}, "all methods": {"on_each_member's_sign": {"agree": 5, "disagree": 0}, "on_each_pair's_order": {"agree": 7, "disagree": 2, "too_close_to_tell": 1}}, "HSE06-D3(BJ) against r²SCAN+rVV10": {"on_each_member's_sign": {"agree": 5, "disagree": 0}, "on_each_pair's_order": {"agree": 8, "disagree": 1, "too_close_to_tell": 1}, "mean_difference": 0.194, "mean_absolute_difference_as_percent_of_the_mean_size": 14.0, "mean_absolute_difference_in_changes_between_members_as_percent_of_their_mean_size": 78.8}, "rev-vdW-DF2 against r²SCAN+rVV10": {"on_each_member's_sign": {"agree": 5, "disagree": 0}, "on_each_pair's_order": {"agree": 9, "disagree": 0, "too_close_to_tell": 1}, "mean_difference": -0.088, "mean_absolute_difference_as_percent_of_the_mean_size": 10.4, "mean_absolute_difference_in_changes_between_members_as_percent_of_their_mean_size": 50.4}, "ωB97M-V against r²SCAN+rVV10": {"on_each_member's_sign": {"agree": 5, "disagree": 0}, "on_each_pair's_order": {"agree": 8, "disagree": 2}, "mean_difference": 0.432, "mean_absolute_difference_as_percent_of_the_mean_size": 31.3, "mean_absolute_difference_in_changes_between_members_as_percent_of_their_mean_size": 85.4}, "RPBE against r²SCAN+rVV10": {"on_each_member's_sign": {"agree": 5, "disagree": 0}, "on_each_pair's_order": {"agree": 9, "disagree": 0, "too_close_to_tell": 1}, "mean_difference": -0.06, "mean_absolute_difference_as_percent_of_the_mean_size": 8.7, "mean_absolute_difference_in_changes_between_members_as_percent_of_their_mean_size": 62.0}}}, {"quantity": "the largest rise on the whole way from the reactants to the products, any desorption included, in eV", "methods_and_checks": [{"for": ["Co", "Fe", "Mn", "Ni"], "about": "Plane-wave PAW DFT on slabs in the DFT code, with no zero-point terms. A learned potential proposed the structures, r²SCAN+rVV10 converged them, and any other method is a single point on those. This sort of step missed our check against measurements. Against 4 measured apparent activation energies, of silanes with silica's OH and of water with Al–CH₃, with zero-point terms added, r²SCAN+rVV10 was off by 0.27 eV on average (31% of their mean size), and too low in 2. On the same structures the error was 0.26 eV (30%) in HSE06-D3(BJ), 0.28 eV (33%) in rev-vdW-DF2, 0.48 eV (56%) in RPBE. Of 5 differences over 0.3 eV between those cases, r²SCAN+rVV10 had the right sign in 3, and was off by 0.45 eV (55%) on average. One reference was measured in supercritical CO₂, and one is our slope through two measured rates. No barrier of a metal precursor, or on a nitride, was checked. As a rough test of energies, one molecule's ligand exchanges in r²SCAN+rVV10 released this share of a whole cycle's measured heat, which includes the film's condensation: 72% for Al₂O₃. RPBE has no dispersion term, so can put a state that dispersion binds, as it does a large adsorbed molecule, far too high. The methods' agreement is therefore also counted without it."}, {"for": ["Ru"], "about": "Plane-wave PAW DFT on slabs in the DFT code, with no zero-point terms. A learned potential proposed the structures, r²SCAN+rVV10 converged them, and any other method is a single point on those. This sort of step missed our check against measurements. Against 4 measured apparent activation energies, of silanes with silica's OH and of water with Al–CH₃, with zero-point terms added, r²SCAN+rVV10 was off by 0.27 eV on average (31% of their mean size), and too low in 2. On the same structures the error was 0.26 eV (30%) in HSE06-D3(BJ), 0.28 eV (33%) in rev-vdW-DF2, 0.48 eV (56%) in RPBE. Of 5 differences over 0.3 eV between those cases, r²SCAN+rVV10 had the right sign in 3, and was off by 0.45 eV (55%) on average. One reference was measured in supercritical CO₂, and one is our slope through two measured rates. No barrier of a metal precursor, or on a nitride, was checked. As a rough test of energies, one molecule's ligand exchanges in r²SCAN+rVV10 released this share of a whole cycle's measured heat, which includes the film's condensation: 72% for Al₂O₃. RPBE has no dispersion term, so can put a state that dispersion binds, as it does a large adsorbed molecule, far too high. The methods' agreement is therefore also counted without it. A value “on a cluster” is a hybrid's on the slab, corrected to the named method on a cluster that is cut from it, and so isn't independent of that hybrid's."}], "members": [{"member": "Co", "note": "Other bonds changed too, so its value isn't this step's."}, {"member": "Fe", "note": "Its own record lists a doubt.", "r²SCAN+rVV10": 1.84, "HSE06-D3(BJ)": 1.81, "rev-vdW-DF2": 1.66, "RPBE": 1.44, "ωB97M-V": 1.79}, {"member": "Mn", "note": "Other bonds changed too, so its value isn't this step's."}, {"member": "Ni", "note": "Its own record lists a doubt.", "r²SCAN+rVV10": 1.77, "HSE06-D3(BJ)": 1.74, "rev-vdW-DF2": 1.74, "RPBE": 1.75, "ωB97M-V": 1.9}, {"member": "Ru", "note": "Its own record lists a doubt. Its largest rise ends at a product far above its lowest.", "r²SCAN+rVV10": 4.01, "HSE06-D3(BJ)": 4.01, "rev-vdW-DF2": 4.04, "RPBE": 3.01, "ωB97M-V": 4.27}], "agreement": {"margin": 0.03, "all methods but RPBE": {"on_each_member's_sign": {"agree": 3, "disagree": 0}, "on_each_pair's_order": {"agree": 2, "disagree": 1}}, "all methods": {"on_each_member's_sign": {"agree": 3, "disagree": 0}, "on_each_pair's_order": {"agree": 2, "disagree": 1}}, "HSE06-D3(BJ) against r²SCAN+rVV10": {"on_each_member's_sign": {"agree": 3, "disagree": 0}, "on_each_pair's_order": {"agree": 3, "disagree": 0}, "mean_difference": -0.02, "mean_absolute_difference_as_percent_of_the_mean_size": 0.8, "mean_absolute_difference_in_changes_between_members_as_percent_of_their_mean_size": 1.3}, "rev-vdW-DF2 against r²SCAN+rVV10": {"on_each_member's_sign": {"agree": 3, "disagree": 0}, "on_each_pair's_order": {"agree": 2, "disagree": 1}, "mean_difference": -0.06, "mean_absolute_difference_as_percent_of_the_mean_size": 3.1, "mean_absolute_difference_in_changes_between_members_as_percent_of_their_mean_size": 9.4}, "ωB97M-V against r²SCAN+rVV10": {"on_each_member's_sign": {"agree": 3, "disagree": 0}, "on_each_pair's_order": {"agree": 2, "disagree": 1}, "mean_difference": 0.113, "mean_absolute_difference_as_percent_of_the_mean_size": 5.8, "mean_absolute_difference_in_changes_between_members_as_percent_of_their_mean_size": 13.8}, "RPBE against r²SCAN+rVV10": {"on_each_member's_sign": {"agree": 3, "disagree": 0}, "on_each_pair's_order": {"agree": 2, "disagree": 1}, "mean_difference": -0.473, "mean_absolute_difference_as_percent_of_the_mean_size": 18.6, "mean_absolute_difference_in_changes_between_members_as_percent_of_their_mean_size": 43.8}}}, {"quantity": "the saddle's energy from the gas, in eV", "methods_and_checks": [{"for": ["Co", "Fe", "Mn", "Ni"], "about": "Plane-wave PAW DFT on slabs in the DFT code, with no zero-point terms. A learned potential proposed the structures, r²SCAN+rVV10 converged them, and any other method is a single point on those. This sort of step missed our check against measurements. Against 4 measured apparent activation energies, of silanes with silica's OH and of water with Al–CH₃, with zero-point terms added, r²SCAN+rVV10 was off by 0.27 eV on average (31% of their mean size), and too low in 2. On the same structures the error was 0.26 eV (30%) in HSE06-D3(BJ), 0.28 eV (33%) in rev-vdW-DF2, 0.48 eV (56%) in RPBE. Of 5 differences over 0.3 eV between those cases, r²SCAN+rVV10 had the right sign in 3, and was off by 0.45 eV (55%) on average. One reference was measured in supercritical CO₂, and one is our slope through two measured rates. No barrier of a metal precursor, or on a nitride, was checked. As a rough test of energies, one molecule's ligand exchanges in r²SCAN+rVV10 released this share of a whole cycle's measured heat, which includes the film's condensation: 72% for Al₂O₃. RPBE has no dispersion term, so can put a state that dispersion binds, as it does a large adsorbed molecule, far too high. The methods' agreement is therefore also counted without it."}, {"for": ["Ru"], "about": "Plane-wave PAW DFT on slabs in the DFT code, with no zero-point terms. A learned potential proposed the structures, r²SCAN+rVV10 converged them, and any other method is a single point on those. This sort of step missed our check against measurements. Against 4 measured apparent activation energies, of silanes with silica's OH and of water with Al–CH₃, with zero-point terms added, r²SCAN+rVV10 was off by 0.27 eV on average (31% of their mean size), and too low in 2. On the same structures the error was 0.26 eV (30%) in HSE06-D3(BJ), 0.28 eV (33%) in rev-vdW-DF2, 0.48 eV (56%) in RPBE. Of 5 differences over 0.3 eV between those cases, r²SCAN+rVV10 had the right sign in 3, and was off by 0.45 eV (55%) on average. One reference was measured in supercritical CO₂, and one is our slope through two measured rates. No barrier of a metal precursor, or on a nitride, was checked. As a rough test of energies, one molecule's ligand exchanges in r²SCAN+rVV10 released this share of a whole cycle's measured heat, which includes the film's condensation: 72% for Al₂O₃. RPBE has no dispersion term, so can put a state that dispersion binds, as it does a large adsorbed molecule, far too high. The methods' agreement is therefore also counted without it. A value “on a cluster” is a hybrid's on the slab, corrected to the named method on a cluster that is cut from it, and so isn't independent of that hybrid's."}], "members": [{"member": "Co", "note": "Its own record lists a doubt. ", "r²SCAN+rVV10": 0.08, "HSE06-D3(BJ)": 1.05, "rev-vdW-DF2": -0.57, "RPBE": 0.4, "ωB97M-V": 1.27}, {"member": "Fe", "note": "Its own record lists a doubt.", "r²SCAN+rVV10": 0.34, "HSE06-D3(BJ)": 0.4, "rev-vdW-DF2": 0.26, "RPBE": 0.79, "ωB97M-V": 0.7}, {"member": "Mn", "note": "Its own record lists a doubt.", "r²SCAN+rVV10": -0.04, "HSE06-D3(BJ)": 0.06, "rev-vdW-DF2": -0.03, "RPBE": 0.55, "ωB97M-V": 0.29}, {"member": "Ni", "note": "Its own record lists a doubt.", "r²SCAN+rVV10": 0.34, "HSE06-D3(BJ)": 0.52, "rev-vdW-DF2": 0.69, "RPBE": 1.39, "ωB97M-V": 0.68}, {"member": "Ru", "note": "Its own record lists a doubt. Its largest rise ends at a product far above its lowest.", "r²SCAN+rVV10": -0.31, "HSE06-D3(BJ)": -0.04, "rev-vdW-DF2": -0.41, "RPBE": 0.21, "ωB97M-V": 0.29}], "agreement": {"margin": 0.03, "all methods but RPBE": {"on_each_member's_sign": {"agree": 2, "disagree": 3}, "on_each_pair's_order": {"agree": 4, "disagree": 4, "too_close_to_tell": 2}}, "all methods": {"on_each_member's_sign": {"agree": 2, "disagree": 3}, "on_each_pair's_order": {"agree": 4, "disagree": 4, "too_close_to_tell": 2}}, "HSE06-D3(BJ) against r²SCAN+rVV10": {"on_each_member's_sign": {"agree": 4, "disagree": 1}, "on_each_pair's_order": {"agree": 7, "disagree": 2, "too_close_to_tell": 1}, "mean_difference": 0.316, "mean_absolute_difference_as_percent_of_the_mean_size": 142.3, "mean_absolute_difference_in_changes_between_members_as_percent_of_their_mean_size": 118.5}, "rev-vdW-DF2 against r²SCAN+rVV10": {"on_each_member's_sign": {"agree": 3, "disagree": 1, "too_close_to_tell": 1}, "on_each_pair's_order": {"agree": 7, "disagree": 2, "too_close_to_tell": 1}, "mean_difference": -0.094, "mean_absolute_difference_as_percent_of_the_mean_size": 107.2, "mean_absolute_difference_in_changes_between_members_as_percent_of_their_mean_size": 125.6}, "ωB97M-V against r²SCAN+rVV10": {"on_each_member's_sign": {"agree": 3, "disagree": 2}, "on_each_pair's_order": {"agree": 6, "disagree": 2, "too_close_to_tell": 2}, "mean_difference": 0.564, "mean_absolute_difference_as_percent_of_the_mean_size": 254.1, "mean_absolute_difference_in_changes_between_members_as_percent_of_their_mean_size": 117.9}, "RPBE against r²SCAN+rVV10": {"on_each_member's_sign": {"agree": 3, "disagree": 2}, "on_each_pair's_order": {"agree": 8, "disagree": 1, "too_close_to_tell": 1}, "mean_difference": 0.586, "mean_absolute_difference_as_percent_of_the_mean_size": 264.0, "mean_absolute_difference_in_changes_between_members_as_percent_of_their_mean_size": 95.2}}}, {"quantity": "the adsorption energy, in eV", "methods_and_checks": [{"for": ["Co", "Fe", "Mn", "Ni"], "about": "Plane-wave PAW DFT on slabs in the DFT code, with no zero-point terms. A learned potential proposed the structures, r²SCAN+rVV10 converged them, and any other method is a single point on those. This sort of step missed our check against measurements. Against 4 measured apparent activation energies, of silanes with silica's OH and of water with Al–CH₃, with zero-point terms added, r²SCAN+rVV10 was off by 0.27 eV on average (31% of their mean size), and too low in 2. On the same structures the error was 0.26 eV (30%) in HSE06-D3(BJ), 0.28 eV (33%) in rev-vdW-DF2, 0.48 eV (56%) in RPBE. Of 5 differences over 0.3 eV between those cases, r²SCAN+rVV10 had the right sign in 3, and was off by 0.45 eV (55%) on average. One reference was measured in supercritical CO₂, and one is our slope through two measured rates. No barrier of a metal precursor, or on a nitride, was checked. As a rough test of energies, one molecule's ligand exchanges in r²SCAN+rVV10 released this share of a whole cycle's measured heat, which includes the film's condensation: 72% for Al₂O₃. RPBE has no dispersion term, so can put a state that dispersion binds, as it does a large adsorbed molecule, far too high. The methods' agreement is therefore also counted without it."}, {"for": ["Ru"], "about": "Plane-wave PAW DFT on slabs in the DFT code, with no zero-point terms. A learned potential proposed the structures, r²SCAN+rVV10 converged them, and any other method is a single point on those. This sort of step missed our check against measurements. Against 4 measured apparent activation energies, of silanes with silica's OH and of water with Al–CH₃, with zero-point terms added, r²SCAN+rVV10 was off by 0.27 eV on average (31% of their mean size), and too low in 2. On the same structures the error was 0.26 eV (30%) in HSE06-D3(BJ), 0.28 eV (33%) in rev-vdW-DF2, 0.48 eV (56%) in RPBE. Of 5 differences over 0.3 eV between those cases, r²SCAN+rVV10 had the right sign in 3, and was off by 0.45 eV (55%) on average. One reference was measured in supercritical CO₂, and one is our slope through two measured rates. No barrier of a metal precursor, or on a nitride, was checked. As a rough test of energies, one molecule's ligand exchanges in r²SCAN+rVV10 released this share of a whole cycle's measured heat, which includes the film's condensation: 72% for Al₂O₃. RPBE has no dispersion term, so can put a state that dispersion binds, as it does a large adsorbed molecule, far too high. The methods' agreement is therefore also counted without it. A value “on a cluster” is a hybrid's on the slab, corrected to the named method on a cluster that is cut from it, and so isn't independent of that hybrid's."}], "members": [{"member": "Co", "note": "Its own record lists a doubt. ", "r²SCAN+rVV10": -1.46, "HSE06-D3(BJ)": -1.01, "rev-vdW-DF2": -1.91, "RPBE": -1.03, "ωB97M-V": -1.04}, {"member": "Fe", "note": "Its own record lists a doubt.", "r²SCAN+rVV10": -1.1, "HSE06-D3(BJ)": -1.11, "rev-vdW-DF2": -1.06, "RPBE": -0.66, "ωB97M-V": -1.02}, {"member": "Mn", "note": "Its own record lists a doubt.", "r²SCAN+rVV10": -1.08, "HSE06-D3(BJ)": -1.04, "rev-vdW-DF2": -0.94, "RPBE": -0.28, "ωB97M-V": -1.07}, {"member": "Ni", "note": "Its own record lists a doubt.", "r²SCAN+rVV10": -1.26, "HSE06-D3(BJ)": -1.18, "rev-vdW-DF2": -1.05, "RPBE": -0.37, "ωB97M-V": -1.22}, {"member": "Ru", "note": "Its own record lists a doubt. Its largest rise ends at a product far above its lowest.", "r²SCAN+rVV10": -1.6, "HSE06-D3(BJ)": -1.56, "rev-vdW-DF2": -1.57, "RPBE": -0.96, "ωB97M-V": -1.48}], "agreement": {"margin": 0.03, "all methods but RPBE": {"on_each_member's_sign": {"agree": 5, "disagree": 0}, "on_each_pair's_order": {"agree": 4, "disagree": 4, "too_close_to_tell": 2}}, "all methods": {"on_each_member's_sign": {"agree": 5, "disagree": 0}, "on_each_pair's_order": {"agree": 4, "disagree": 5, "too_close_to_tell": 1}}, "HSE06-D3(BJ) against r²SCAN+rVV10": {"on_each_member's_sign": {"agree": 5, "disagree": 0}, "on_each_pair's_order": {"agree": 6, "disagree": 2, "too_close_to_tell": 2}, "mean_difference": 0.12, "mean_absolute_difference_as_percent_of_the_mean_size": 9.5, "mean_absolute_difference_in_changes_between_members_as_percent_of_their_mean_size": 68.6}, "rev-vdW-DF2 against r²SCAN+rVV10": {"on_each_member's_sign": {"agree": 5, "disagree": 0}, "on_each_pair's_order": {"agree": 7, "disagree": 1, "too_close_to_tell": 2}, "mean_difference": -0.006, "mean_absolute_difference_as_percent_of_the_mean_size": 13.4, "mean_absolute_difference_in_changes_between_members_as_percent_of_their_mean_size": 102.1}, "ωB97M-V against r²SCAN+rVV10": {"on_each_member's_sign": {"agree": 5, "disagree": 0}, "on_each_pair's_order": {"agree": 6, "disagree": 1, "too_close_to_tell": 3}, "mean_difference": 0.134, "mean_absolute_difference_as_percent_of_the_mean_size": 10.3, "mean_absolute_difference_in_changes_between_members_as_percent_of_their_mean_size": 64.3}, "RPBE against r²SCAN+rVV10": {"on_each_member's_sign": {"agree": 5, "disagree": 0}, "on_each_pair's_order": {"agree": 7, "disagree": 2, "too_close_to_tell": 1}, "mean_difference": 0.64, "mean_absolute_difference_as_percent_of_the_mean_size": 49.2, "mean_absolute_difference_in_changes_between_members_as_percent_of_their_mean_size": 91.4}}}, {"quantity": "the reaction energy, in eV"}]}